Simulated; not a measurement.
{"formula": "Au2O3", "space_group": "Fdd2", "property": "Pockels effect", "method": {"name": "r²SCAN perturbation theory for χ⁽²⁾, the Raman tensors, the Born charges and the vibrations at Γ, in a clamped cell at 0 K and at low optical frequency", "program": "The DFT code, with our own scripts for combining those by Veithen, Gonze and Ghosez's formula", "known_error": "In our tests on three crystals whose gaps in r²SCAN are under 1.5 eV, CdSe's r was 0.9 times the measured one, GaAs's 1.4 times, and CuCl's had the wrong sign."}, "notes": ["r is in Voigt's notation, with x, y and z along a, b and c. Symmetry gives the entries that aren't listed, and all change sign in the inverted crystal.", "Each largest value is over all polarisations of the light and directions of the field. The field's sense, which isn't given, is the one that makes r positive, and its parts' signs follow that.", "A field E changes the refractive index n by −n³rE/2.", "The values leave out spin–orbit coupling.", "The remaining notes are on the crystal's structure and ground state.", "In our tests on compounds of Rh, Ir, Pd, Pt or Au with oxygen or a halogen, the gap in r²SCAN was typically 30 to 50% narrower than HSE06's, which may itself be too wide."], "structure": {"cell": {"a": 10.539, "b": 12.871, "c": 3.907}, "sites": [["Au", "16b", 0.1168, 0.2045, 0], ["O", "8a", 0, 0, 0.0648], ["O", "16b", 0.0188, 0.3321, 0.1348]], "relaxed_in": "r²SCAN", "starting_structure": "a measured one from the Crystallography Open Database"}, "values": {"largest_r_pm_per_V": 1.09, "largest_n3r_pm_per_V": 22.8, "largest_n3r_over_the_permittivity_along_the_field_pm_per_V": 3.72, "of_the_largest_r": {"light_polarised": "along c", "field": "along c", "electrons_part_pm_per_V": 1.6, "ions_part_pm_per_V": -0.51, "clamped_permittivity_along_the_field": 6.13, "vibrations_that_give_most": [{"frequency_cm-1": 562, "part_pm_per_V": -0.63, "kinetic_energy": "92% on O"}, {"frequency_cm-1": 387, "part_pm_per_V": 0.35, "kinetic_energy": "97% on O"}, {"frequency_cm-1": 612, "part_pm_per_V": -0.25, "kinetic_energy": "93% on O"}]}, "of_the_largest_n3r": {"light_polarised": "along b", "field": "along c", "refractive_index": 2.932, "r_pm_per_V": 0.9, "electrons_part_pm_per_V": 0.49, "ions_part_pm_per_V": 0.41, "vibrations_that_give_most": [{"frequency_cm-1": 612, "part_pm_per_V": 0.3, "kinetic_energy": "93% on O"}, {"frequency_cm-1": 387, "part_pm_per_V": -0.12, "kinetic_energy": "97% on O"}]}, "r_pm_per_V": {"r33": -1.09, "r23": 0.9, "r42": 0.69, "r51": 0.68, "r13": 0.27}, "electrons_parts_pm_per_V": {"r33": -1.6, "r23": 0.49, "r42": 0.75, "r51": -0.04, "r13": -0.02}, "ions_parts_pm_per_V": {"r33": 0.51, "r23": 0.41, "r42": -0.06, "r51": 0.72, "r13": 0.3}, "refractive_indices_for_light_polarised": {"along a": 3.098, "along b": 2.932, "along c": 2.378}}, "ground_state": {"method": "r²SCAN", "program": "dft", "energy_above_hull_meV_per_atom": 0, "magnetic_order": "none"}, "notes_on_the_results": {"notes": ["The electrons' response keeps r²SCAN's own gap, which is about 1.4 eV on its k-mesh, though a mesh can miss the band edges. The cell is clamped, as above its acoustic resonances, so the part that a piezoelectric strain adds is left out.", "The ratio of n³r to the clamped permittivity along the field is largest for about the same light and field as n³r."]}, "run_times": {"this_property": ["r²SCAN DFPT Raman tensors and χ⁽²⁾ with their ground state (10 atoms, 81 k-points, further k-points of its own for the field's response): 65 s on 16 vCPUs (AMD EPYC).", "r²SCAN DFPT Γ-point phonons, permittivity and Born charges with their ground state (10 atoms, 160 k-points, further k-points of its own for the field's response): 37 s on 16 vCPUs (AMD EPYC).", "Together these used 27 vCPU-minutes."]}}